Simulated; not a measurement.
{"formula": "Sc5O6", "space_group": "C2/m", "property": "relaxed structure and formation energy", "method": {"name": "r²SCAN", "program": "dft", "known_error": "On oxides and halides in our tests, it missed measured formation enthalpies by 0.07 eV per atom and volumes by 1% on average. Its competing phases and elements may have used one too. Put on one zero, their energies agreed within 0.13 meV per atom in nine of ten, but about one magnetic run in fifty ended in another state."}, "notes": ["A learned potential took the relaxation's first steps, and DFT finished it. No distortion of lower symmetry was looked for, except any that an order of spins or orbitals brings, so the crystal may be unstable against one.", "The hull is built from a list of measured and predicted phases of these elements, in the same method. Most of those were relaxed by a learned potential and then loosely by DFT, which in a few left the potential's cell as it was.", "In our tests the cohesive energies of 22 transition metals missed by 0.4 eV per atom on average, and a compound carries its elements' errors in proportion.", "The states at the Fermi level are averaged over about 0.1 eV.", "A label such as Sc1 counts that element's sites, in the structure's order.", "The formation energy is relative to hcp Sc (ferromagnetic in r²SCAN, unlike the real metal; the moments lower it by about 40 meV per atom) and O₂ molecules.", "Our list of phases has no other structure of this formula, so none was compared."], "structure": {"cell": {"a": 5.395, "b": 9.332, "c": 5.359, "beta": 109.36}, "sites": [["Sc", "2a", 0, 0, 0], ["Sc", "4g", 0, 0.3415, 0], ["Sc", "4h", 0, 0.1666, 0.5], ["O", "4i", 0.2396, 0, 0.7514], ["O", "8j", 0.239, 0.1736, 0.239]], "relaxed_in": "r²SCAN", "before_relaxation": {"source": "a calculated one from the Alexandria database", "space_group": "C2/m", "cell": {"a": 5.436, "b": 9.402, "c": 5.399, "beta": 109.34}, "sites": [["Sc", "2a", 0, 0, 0], ["Sc", "4g", 0, 0.3415, 0], ["Sc", "4h", 0, 0.1662, 0.5], ["O", "4i", 0.2397, 0, 0.7513], ["O", "8j", 0.2392, 0.1736, 0.2394]]}}, "values": {"formation_energy_eV_per_atom": -3.425, "energy_above_hull_meV_per_atom": 82, "cohesive_energy_eV_per_atom": 6.81, "band_gap_eV": 0.0, "states_at_fermi_level_per_eV_per_atom": 0.36, "unenhanced_sommerfeld_coefficient_mJ_per_K2_per_mol_of_atoms": 0.84, "density_g_per_cm3": 4.19, "volume_Å3_per_atom": 11.57, "magnetic_order": "none", "dimensions_of_bonding": 3, "is_polar": false, "nearest_neighbours_Å": {"Sc–O": 2.14}, "neighbours": {"Sc1": "6 O (2 at 2.14 and 4 at 2.20 Å) [ScO₆ octahedron, angles 85 to 95°]", "Sc2": "6 O (2 at 2.16, 2 at 2.17 and 2 at 2.20 Å) [ScO₆ octahedron, angles 86 to 95°]", "Sc3": "6 O (2 at 2.18 and 4 at 2.20 Å) [ScO₆ octahedron, angles 88 to 95°]", "O1": "5 Sc (1 at 2.14, 2 at 2.17 and 2 at 2.18 Å)", "O2": "5 Sc (1 at 2.16 and 4 at 2.20 Å)"}, "shortest_distances_of_other_pairs_Å": {"Sc–Sc": 2.96}, "lowest_mixture_of_other_formulas": [{"formula": "Sc2O3", "space_group": "Ia-3", "share_of_atoms": 0.909, "formation_energy_eV_per_atom": -3.857, "structure_is_from": "the Materials Project"}, {"formula": "Sc", "share_of_atoms": 0.091}], "energy_above_that_mixture_meV_per_atom": 82}, "notes_on_the_results": {"notes": ["No lower state came from starting with parallel spins."]}, "run_times": {"relaxation_and_ground_state": ["The learned potential PET-MAD, first guess at the structure, which DFT may not use (11 atoms): 10 s on 4 vCPUs (AMD EPYC).", "r²SCAN single point, 4 runs (11 atoms): from 7 s (160 k-points, light settings) to 11 s (84 k-points, spin-polarised) on 4 vCPUs (AMD EPYC), summing to 37 s.", "r²SCAN single point (11 atoms, 9×9×9 k-mesh): 11 s on 16 vCPUs (AMD EPYC).", "r²SCAN relaxation, 2 runs (11 atoms, 5 steps): 9 s (288 k-points) and 17 s (9×9×9 k-mesh) on 16 vCPUs (AMD EPYC).", "r²SCAN single point with band energies (11 atoms, 360 k-points, bands at 476 k-points): 15 s on 16 vCPUs (AMD EPYC).", "Together these used 17 vCPU-minutes."]}}